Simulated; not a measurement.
{"step": "2 NH* → NH2* + N*", "face": "ε-TaN(10-11)", "about": "Part of a network of reactions for the thermal atomic layer deposition of TaN on itself. The slab was cut from the crystal at rev-vdW-DF2's lattice (a = 5.210, c = 2.913 Å), and is 9.2 Å thick, with its lowest 58% of atoms held and N outermost. In rev-vdW-DF2 it had the lowest surface energy of 12 endings with the film's own formula, of 4 low-index faces that aren't polar, each in its smallest cell. In rev-vdW-DF2's tests of this slab with Cl, CO and an adatom, a finer k-mesh than the energies' moved an energy of adsorption by up to 0.02 eV (0.7%), a wider cell (where the site was the same) by 0.006 eV (0.3%), and more held layers by 0.03 eV (1.1%), where the percentages are of those energies' mean size. Vibrations are taken on a rigid slab, so by the reduced mass the stretch of a bond to one of its N, other than H's, can be a quarter or more too low. The film is taken to be this form of the crystal, though it may grow in another, or be amorphous.", "method": "Plane-wave PAW DFT in our DFT code. rev-vdW-DF2 made the structures and vibrations, from starts that learned potentials proposed, and r²SCAN+rVV10, optB88-vdW and RPBE are single points on those structures. optB88-vdW is close kin to rev-vdW-DF2, so their agreement shows little, and RPBE has no dispersion, so it binds large fragments too weakly. A star marks what is adsorbed. Each fragment is alone in its cell on a clean face, where a film that grows is crowded and rough. Energies are electronic, with no zero-point energy unless they say so. The slab is Ta48N48, with its lowest 56 atoms held, in a cell of 1.12 nm² by 25 Å, with a dipole correction. Its k-mesh is 2×2 shifted for structures and 3×3 shifted for energies, which are extrapolated from a Gaussian smearing of 0.2 eV. Each energy had a search for lower electronic states. rev-vdW-DF2's also tested for a magnet, and the other methods have spin only where it found one. Wavenumbers are with the slab held still, so by the reduced mass the stretch of a bond to one of its atoms is too low, by up to about half where that atom is much the lighter. Reactants and products are each at their lowest found, and apart, from runs that aren't among those timed here. Atoms count as bonded within 1.22 times the sum of their covalent radii plus 0.1 Å, and hollows of different stacking aren't told apart.", "search": "The learned potential PET-MAD began 18 scans and 40 guesses with the bonds half made, and refined the lowest, which it also tried at 24 other places. Another learned potential climbed from 32 copies of the lowest tops. DFT tried 2 of the lowest paths, and a lower one may exist. Moves between sites and conformers are taken to be faster than the step. One calculator jumped between all these structures, which is the likely cause of any warning on its trajectory's energy.", "known_errors": ["Against 15 barriers of small molecules on Ru, Rh, Ir and NiAl, derived from measurements (three are those of functionals that match molecular beams, one of them RPBE), the mean absolute error was 0.41 eV (46% of the mean size) in rev-vdW-DF2, 0.50 (55%) in r²SCAN+rVV10, 0.35 (39%) in optB88-vdW and 0.16 (18%) in RPBE. On average rev-vdW-DF2 put the 7 from the gas 0.56 eV (77%) too low, the 5 splittings on the surface 0.29 eV (31%) too low and the 3 recombinations 0.28 eV (22%) too high. In rev-vdW-DF2, 29 differences between them of over 0.2 eV (0.87 on average) were 58% off, and 86% had the right sign. So rev-vdW-DF2 missed our pass mark (0.2 eV and 25%, with differences under 50% off and 85% right in sign). RPBE met it. Trends between faces are barely tested. No measured case had a halogen, a precursor or a large ligand, or was on Mo or a silicide.", "A random 162 steps were searched again on PET-MAD alone, about three times as hard and from another seed. In rev-vdW-DF2 its top was over 0.1 eV lower (about 14% of a typical barrier) in 24, and that much higher in 11. Only 10 of the lower ones were converged saddles that lead to the products, and those were at most 0.5 eV lower.", "As a test of the program alone, VASP made r²SCAN+rVV10 single points on the same structures for 1099 steps of smaller fragments without spin. Its barriers differed from our DFT code's by a mean 0.004 eV (0.6% of their mean size), and by at most 0.03."], "outcome": "The top is a saddle that was converged on DFT's forces, with a negative curvature along its mode. DFT relaxations from its two sides gave the structures before and after it. Those could stop at 0.05 eV/Å, so either may be a shelf and no true minimum.", "top_above_the_reactants_eV": {"rev-vdW-DF2": 2.03, "r²SCAN+rVV10": 2.05, "optB88-vdW": 2.13, "RPBE": 2.19, "range": "0.16 eV, 8% of their mean size (0.10 eV without RPBE)"}, "reaction_energy_eV": {"rev-vdW-DF2": 0.6, "r²SCAN+rVV10": 0.63, "optB88-vdW": 0.58, "RPBE": 0.54, "range": "0.09 eV, 15% of their mean size (0.05 eV without RPBE)", "signs": "agree"}, "rates": {"about": "By transition-state theory, at kT/h over the highest in free energy of the top and the two sides, with no tunnelling, diffusion or count of equivalent paths. Where two fragments meet, a constant is per site, and is to be multiplied by both coverages. The adsorbate's atoms vibrate harmonically on a rigid slab, with imaginary modes and those under 50 cm⁻¹ raised to that, which understates the entropy of what is loosely bound.", "°C": [200, 300, 400], "forward": {"rev-vdW-DF2_zero_point_change_to_the_top_eV": -0.08, "rev-vdW-DF2_prefactor_over_the_top_at_300_°C_per_s": "2.4e+12", "log10_rate_constant_per_s": {"rev-vdW-DF2": [-8.4, -4.8, -2.2], "r²SCAN+rVV10": [-8.6, -4.9, -2.4], "optB88-vdW": [-9.4, -5.6, -3.0], "RPBE": [-10.1, -6.2, -3.4], "range": [1.7, 1.4, 1.2], "range_without_RPBE": [1.0, 0.8, 0.8]}}, "backward": {"rev-vdW-DF2_zero_point_change_to_the_top_eV": -0.12, "rev-vdW-DF2_prefactor_over_the_top_at_300_°C_per_s": "3.4e+12", "log10_rate_constant_per_s": {"rev-vdW-DF2": [-1.4, 1.0, 2.7], "r²SCAN+rVV10": [-1.4, 1.1, 2.8], "optB88-vdW": [-2.7, 0.0, 1.9], "RPBE": [-3.8, -1.0, 1.1], "range": [2.4, 2.1, 1.7], "range_without_RPBE": [1.3, 1.1, 0.9]}}}, "in_rev-vdW-DF2": {"apart": {"NH*": "N to 3 Ta", "NH2*": "N to 2 Ta", "N*": "N to 3 Ta"}, "along_the_path": {"before": {"eV_against_the_top_on_the_structures_mesh": -0.58, "parting_N3–H4_Å": 1.03, "forming_N1–H4_Å": 2.08, "bonded": "N to 2 Ta (×2)"}, "top": {"eV_against_the_top_on_the_structures_mesh": 0.0, "parting_N3–H4_Å": 1.37, "forming_N1–H4_Å": 1.2, "bonded": "N to 2 Ta (×2)"}, "after": {"eV_against_the_top_on_the_structures_mesh": -0.2, "parting_N3–H4_Å": 1.95, "forming_N1–H4_Å": 1.02, "bonded": "N to 2 Ta; N to 3 Ta"}}, "at_the_top": {"bonds_to_the_slab_Å": {"N1–Ta(s)": [2.07, 2.2], "N3–Ta(s)": [2.0, 2.03]}, "own_bonds_Å": {"N1–H2": 1.02, "N1–H4": 1.2}, "bader_charge_e": -1.86, "bader_charges_e": {"N1": -1.35, "H2": 0.36, "N3": -1.34, "H4": 0.47}, "work_function_eV": {"clean": 4.28, "with_it": 4.4}, "d_band_centre_of_the_bonded_atoms_when_clean_eV": 0.9, "largest_move_of_a_slab_atom_Å": 0.22, "wavenumbers_cm-1": "1072i 228 328 467 524 576 734 762 808 1224 1553 3401", "structure_Å": "N1 0.00 0.00 0.65; H2 0.74 0.15 1.34; N3 -1.55 -1.94 0.50; H4 -0.74 -0.91 0.90; Ta(s) 0.50 -1.14 -1.16; Ta(s) -0.79 1.52 -0.50; Ta(s) -2.96 -1.28 -0.75; Ta(s) -0.89 -3.61 -0.46"}}, "run_times": ["a search for a fragment's poses with the learned potential PET-MAD (98 atoms): 113 s on 16 vCPUs (Intel Xeon).", "a search for a step's saddles with the learned potential PET-MAD (100 atoms): 724 s on 16 vCPUs (AMD EPYC).", "rev-vdW-DF2 search for a saddle and its ends in our DFT code, with the learned potential PET-MAD choosing the steps (100 atoms): 699 s on 16 vCPUs (AMD EPYC).", "rev-vdW-DF2 relaxation of a slab in our DFT code (96 atoms): 72 s on 16 vCPUs (AMD EPYC).", "rev-vdW-DF2 single point on a slab in our DFT code, with a search for lower electronic states, 3 runs (96 to 100 atoms): 51 to 1,028 s each on 16 vCPUs (AMD EPYC, Intel Xeon).", "r²SCAN+rVV10 single point on a slab in our DFT code, with a search for lower electronic states, 2 runs (96 to 100 atoms): 226 to 514 s each on 16 vCPUs (AMD EPYC, Intel Xeon).", "optB88-vdW single point on a slab in our DFT code, with a search for lower electronic states, 2 runs (96 to 100 atoms): 78 to 177 s each on 16 vCPUs (AMD EPYC).", "RPBE single point on a slab in our DFT code, with a search for lower electronic states, 2 runs (96 to 100 atoms): 153 to 158 s each on 16 vCPUs (Intel Xeon).", "searches for saddles and their ends with a learned potential, and not DFT (100 atoms): 36 s on one shared H100.", "rev-vdW-DF2 force constants of an adsorbate by finite differences in our DFT code (100 atoms): 588 s on 16 vCPUs (AMD EPYC)."]}